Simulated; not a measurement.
{"formula": "La4Rh3", "space_group": "I-43d", "property": "shifts of the vibrations at Γ with pressure", "method": {"name": "harmonic modes at Γ, from force constants by perturbation theory in r²SCAN, in cells with 2% less and more volume, with the shape and atoms relaxed", "program": "The DFT code, with our own scripts for the modes and their slopes", "known_error": "In our only test on a metal, Sb, the slope was nearly twice the measured one, while in 14 insulators without moments, half of 62 measured slopes, all under 10 cm⁻¹ per GPa, were met within 0.4."}, "notes": ["A Grüneisen parameter is −d ln ν/d ln V, and a slope is that times the frequency over the bulk modulus, both at zero pressure and 0 K.", "Under 50 cm⁻¹ neither a Grüneisen parameter nor a slope counts as a value, since a small error in the forces can change them much.", "In our tests, two codes' Grüneisen parameters differed by up to 0.15 for lines above 170 cm⁻¹, and mostly by up to 0.4 for those from 90 to 150, and none under 90 was compared. For a line near 90 cm⁻¹ that pressure softens fast, they were −5.9 and −4.4.", "In our tests on 20 non-magnetic metals in r²SCAN, 1.5 times the k-points along each axis changed the highest line's Grüneisen parameter by 3% or less in 18, and by 10 and 14% in the other two.", "The k-points can move a metal's low modes far: in our tests a denser mesh raised one by half in one metal, and made a large imaginary one real in another."], "caution": "Some of these results are doubtful; see the notes after them.", "values": {"highest_mode_slope_cm-1_per_GPa": 1.7, "highest_mode_gruneisen_parameter": 0.8, "least_gruneisen_parameter_of_modes_from_50_cm-1": 0.6, "modes": [{"frequency_cm-1": 42, "symmetry": "T2", "allowed_in": "Raman and infrared", "gruneisen_parameter": null, "slope_cm-1_per_GPa": null, "kinetic_energy_and_motion": "La 59%, Rh 41%"}, {"frequency_cm-1": 47, "symmetry": "E", "allowed_in": "Raman", "gruneisen_parameter": null, "slope_cm-1_per_GPa": null, "kinetic_energy_and_motion": "Rh 97%"}, {"frequency_cm-1": 48, "symmetry": "A2", "allowed_in": "neither Raman nor infrared", "gruneisen_parameter": null, "slope_cm-1_per_GPa": null, "kinetic_energy_and_motion": "Rh 98%"}, {"frequency_cm-1": 49, "symmetry": "T1", "allowed_in": "neither Raman nor infrared", "gruneisen_parameter": null, "slope_cm-1_per_GPa": null, "kinetic_energy_and_motion": "La 76%, Rh 24%"}, {"frequency_cm-1": 51, "symmetry": "T2", "allowed_in": "Raman and infrared", "gruneisen_parameter": 1.9, "slope_cm-1_per_GPa": 1.5, "kinetic_energy_and_motion": "Rh 73%, La 27%"}, {"frequency_cm-1": 71, "symmetry": "T1", "allowed_in": "neither Raman nor infrared", "gruneisen_parameter": 2.0, "slope_cm-1_per_GPa": 2.4, "kinetic_energy_and_motion": "Rh 74%, La 26%"}, {"frequency_cm-1": 78, "symmetry": "A1", "allowed_in": "Raman", "gruneisen_parameter": 0.6, "slope_cm-1_per_GPa": 0.8, "kinetic_energy_and_motion": "La 100%"}, {"frequency_cm-1": 78, "symmetry": "T1", "allowed_in": "neither Raman nor infrared", "gruneisen_parameter": 0.9, "slope_cm-1_per_GPa": 1.1, "kinetic_energy_and_motion": "La 75%, Rh 25%"}, {"frequency_cm-1": 79, "symmetry": "T2", "allowed_in": "Raman and infrared", "gruneisen_parameter": 2.3, "slope_cm-1_per_GPa": 3.0, "kinetic_energy_and_motion": "Rh 60%, La 40%"}, {"frequency_cm-1": 90, "symmetry": "T2", "allowed_in": "Raman and infrared", "gruneisen_parameter": 1.4, "slope_cm-1_per_GPa": 2.1, "kinetic_energy_and_motion": "La 92%"}, {"frequency_cm-1": 96, "symmetry": "E", "allowed_in": "Raman", "gruneisen_parameter": 1.2, "slope_cm-1_per_GPa": 1.8, "kinetic_energy_and_motion": "La 97%"}, {"frequency_cm-1": 102, "symmetry": "T1", "allowed_in": "neither Raman nor infrared", "gruneisen_parameter": 1.9, "slope_cm-1_per_GPa": 3.1, "kinetic_energy_and_motion": "Rh 74%, La 26%"}, {"frequency_cm-1": 103, "symmetry": "T2", "allowed_in": "Raman and infrared", "gruneisen_parameter": 1.1, "slope_cm-1_per_GPa": 1.8, "kinetic_energy_and_motion": "Rh 81%, La 19%"}, {"frequency_cm-1": 105, "symmetry": "A2", "allowed_in": "neither Raman nor infrared", "gruneisen_parameter": 1.8, "slope_cm-1_per_GPa": 3.0, "kinetic_energy_and_motion": "La 98%"}, {"frequency_cm-1": 137, "symmetry": "T1", "allowed_in": "neither Raman nor infrared", "gruneisen_parameter": 1.1, "slope_cm-1_per_GPa": 2.4, "kinetic_energy_and_motion": "La 97%"}, {"frequency_cm-1": 139, "symmetry": "E", "allowed_in": "Raman", "gruneisen_parameter": 0.8, "slope_cm-1_per_GPa": 1.7, "kinetic_energy_and_motion": "La 100%"}], "bulk_modulus_GPa": 61}, "structure": {"cell": {"a": 8.989}, "sites": [["La", "16c", 0.0535, 0.0535, 0.0535], ["Rh", "12a", 0.375, 0, 0.25]], "relaxed_in": "r²SCAN", "starting_structure": "a measured one from the Crystallography Open Database"}, "ground_state": {"method": "r²SCAN", "program": "dft", "energy_above_hull_meV_per_atom": 0, "magnetic_order": "none"}, "notes_on_the_results": {"notes": ["If it's really a metal, free electrons largely hide the infrared lines.", "A separate calculation of its harmonic spectrum, by frozen waves, found no imaginary mode at its own wavevectors."]}, "run_times": {"this_property": ["r²SCAN relaxation in a fixed cell, 3 runs (14 atoms, 7×7×7 k-mesh, 3 steps): 18 to 27 s each on 16 vCPUs (AMD EPYC), summing to 64 s.", "r²SCAN DFPT Γ-point phonons with their ground state, 3 runs (14 atoms, 7×7×7 k-mesh): 18 to 20 min each on 16 vCPUs (AMD EPYC), summing to 57 min.", "Together these used 16 vCPU-hours."]}}